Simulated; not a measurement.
{"formula": "La2Pt4Ga3As", "space_group": "P-4m2", "property": "Bader charges", "method": {"name": "r²SCAN, with Bader's analysis of the density", "program": "our DFT code", "known_error": "In our tests on over 100 crystals, our DFT code's and VASP's mean charges of an element differed by 0.01 e in the median, and by about 0.3 e at most, in perchlorates, where our DFT code's match a calculation with all the electrons."}, "notes": ["Sites are numbered by element in the order of the structure's list, and are given only where an element's atoms differ by 0.05 e or more.", "A Bader charge is not an oxidation state: in a salt it's usually smaller, and in an alloy it also counts how the atoms share the space.", "Our own script averages the atoms' charges, and gives any maximum of the density on a bond between two like atoms of a non-metal or metalloid to those atoms.", "Electrons between the atoms, as in an electride, count as an atom's unless the density has a maximum there.", "The values leave out spin–orbit coupling."], "values": {"mean_charges_e": {"La": 1.68, "Pt": -1.16, "Ga": 0.47, "As": -0.14}, "charges_of_unlike_sites_e": {"Pt1": -1.07, "Pt2": -1.06, "Pt3": -1.25}, "mean_basin_volumes_Å3": {"La": 21.2, "Pt": 23.6, "Ga": 13.9, "As": 17.7}}, "structure": {"cell": {"a": 4.438, "c": 9.96}, "sites": [["La", "2g", 0, 0.5, 0.2529], ["Pt", "1a", 0, 0, 0], ["Pt", "1b", 0.5, 0.5, 0], ["Pt", "2g", 0, 0.5, 0.6249], ["Ga", "1c", 0.5, 0.5, 0.5], ["Ga", "2g", 0, 0.5, 0.8759], ["As", "1d", 0, 0, 0.5]], "relaxed_in": "r²SCAN", "starting_structure": "a calculated one from the Alexandria database"}, "ground_state": {"method": "r²SCAN", "program": "our DFT code", "energy_above_hull_meV_per_atom": 55, "magnetic_order": "none"}, "run_times": {"this_property": ["Our DFT code, r²SCAN single point with Bader charges (10 atoms, 432 k-points): 62 s on 4 vCPUs (Intel Xeon)."]}}